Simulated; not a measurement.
{"fragment": "IrF5", "formula": "IrF5", "face": "Ir(111)", "about": "Part of a network of reactions for the thermal atomic layer deposition of Ir on itself. The slab was cut from the crystal at rev-vdW-DF2's lattice (a = 3.859 Å), and is 11.1 Å thick, with its lowest 67% of atoms held. In rev-vdW-DF2's tests of this slab with Cl, CO and an adatom, a finer k-mesh than the energies' moved an energy of adsorption by up to 0.02 eV (1.0%), a wider cell (where the site was the same) by 0.05 eV (2.3%), and more held layers by 0.06 eV (2.9%), where the percentages are of those energies' mean size.", "method": "Plane-wave PAW DFT. rev-vdW-DF2 made the structures and vibrations, from starts that learned potentials proposed, and r²SCAN+rVV10, optB88-vdW and RPBE are single points on those structures. optB88-vdW is close kin to rev-vdW-DF2, so their agreement shows little, and RPBE has no dispersion, so it binds large fragments too weakly. A star marks what is adsorbed. Each fragment is alone in its cell on a clean face, where a film that grows is crowded and rough. Energies are electronic, with no zero-point energy unless they say so. The slab is Ir96, with its lowest 64 atoms held, in a cell of 1.03 nm² by 27.5 Å, with a dipole correction. Its k-mesh is 2×2 shifted for structures and 3×3 shifted for energies, which are extrapolated from a Gaussian smearing of 0.2 eV. Each energy had a search for lower electronic states. rev-vdW-DF2's also tested for a magnet, and the other methods have spin only where it found one. Free molecules and solids were relaxed in rev-vdW-DF2 too, in cells and meshes of their own, and each method has one cutoff for them and the slab. Atoms count as bonded within 1.22 times the sum of their covalent radii plus 0.1 Å, and hollows of different stacking aren't told apart. Wavenumbers are with the slab held still, so by the reduced mass the stretch of a bond to one of its atoms is too low, by up to about half where that atom is much the lighter.", "search": "The learned potential PET-MAD relaxed 64 starts, which were made by docking it at random sites. It then tried 32 changes to the lowest. Another learned potential relaxed 96 more starts. DFT relaxed 2 of the proposed structures.", "known_errors": ["Against 9 binding energies of H, O and small molecules on Ru, Rh and Ir, derived from measurements, the mean absolute error was 0.33 eV (29% of the mean size) in rev-vdW-DF2, 0.49 (43%) in r²SCAN+rVV10, 0.33 (29%) in optB88-vdW and 0.29 (25%) in RPBE. In rev-vdW-DF2, all of them were too strong. RPBE's error is mostly that of NH₃ and two alkanes, which it binds too weakly or not at all. In rev-vdW-DF2, 7 differences between them of over 0.2 eV (0.61 on average) were 25% off, and 100% had the right sign. So rev-vdW-DF2 missed our pass mark (0.2 eV and 25%, with differences under 50% off and 85% right in sign). Trends between faces are barely tested. No measured case had a halogen, a precursor or a large ligand, or was on Mo or a compound.", "In all 26 whole reactions that were checked against tabulated enthalpies (of metal halides, carbonyls and RuO₄), all four methods put the way from the gaseous precursor to the film too far uphill, by a mean 1.6 to 1.9 eV a molecule (47% to 57% of the mean size). Their spread doesn't show this error, and how it's shared among the steps is unknown.", "A random 75 early fragments were searched again, about three times as hard and from another seed. In rev-vdW-DF2 that found a state over 0.1 eV lower (3% of a mean formation energy) in 6 of them, by at most 0.8 eV. The larger ones among them had had about 50 to 65 starts on PET-MAD, where later ones have 112."], "first_starts_that_became_something_else_on_PET-MAD": {"IrF4* + F*": 5}, "adsorption_energy_eV": {"reaction": "IrF5(g) → IrF5*", "unpaired_electrons_in_the_gas": 2, "rev-vdW-DF2": -3.65, "r²SCAN+rVV10": -4.31, "optB88-vdW": -3.72, "RPBE": -2.15, "range": "2.16 eV, 62% of their mean size (0.66 eV without RPBE)", "signs": "agree"}, "formation_energy_eV": {"reaction": "Ir(solid) + 5 HF(g) → IrF5* + 2.5 H2(g)", "rev-vdW-DF2": 2.67, "r²SCAN+rVV10": 2.02, "optB88-vdW": 2.23, "RPBE": 3.97, "range": "1.95 eV, 72% of their mean size (0.65 eV without RPBE)", "signs": "agree"}, "desorption": {"about": "Whole, by detailed balance with an ideal gas, assuming that every collision sticks with no barrier, on 15 sites a nm². It may react sooner. The adsorbate's atoms vibrate harmonically on a rigid slab, with imaginary modes and those under 50 cm⁻¹ raised to that, which understates the entropy of what is loosely bound.", "°C": [200, 300, 400], "rev-vdW-DF2_zero_point_change_on_adsorbing_eV": 0.0, "free_energy_of_adsorption_at_10_Pa_eV": {"rev-vdW-DF2": [-2.2, -1.9, -1.61], "r²SCAN+rVV10": [-2.85, -2.56, -2.27], "optB88-vdW": [-2.27, -1.98, -1.69], "RPBE": [-0.69, -0.4, -0.11]}, "log10_rate_constant_per_s": {"rev-vdW-DF2": [-19.7, -13.1, -8.5], "r²SCAN+rVV10": [-26.7, -18.9, -13.4], "optB88-vdW": [-20.5, -13.7, -9.0], "RPBE": [-3.7, 0.1, 2.8], "range": [23.0, 19.0, 16.2], "range_without_RPBE": [7.0, 5.8, 4.9]}}, "in_rev-vdW-DF2": {"bonded": "Ir to 2 Ir; F to 1 Ir (×4)", "bonds_to_the_slab_Å": {"Ir1–Ir(s)": [2.6, 2.61], "F3–Ir(s)": [2.31], "F4–Ir(s)": [2.18], "F5–Ir(s)": [2.31], "F6–Ir(s)": [2.18]}, "own_bonds_Å": {"Ir1–F2": 1.92, "Ir1–F3": 1.99, "Ir1–F4": 2.02, "Ir1–F5": 1.99, "Ir1–F6": 2.02}, "bader_charge_e": -1.15, "bader_charges_e": {"Ir1": 1.59, "F2": -0.51, "F3": -0.56, "F4": -0.56, "F5": -0.56, "F6": -0.56}, "work_function_eV": {"clean": 5.75, "with_it": 6.91}, "d_band_centre_of_the_bonded_atoms_when_clean_eV": -2.13, "largest_move_of_a_slab_atom_Å": 0.09, "wavenumbers_cm-1": "55 56 83 97 114 151 154 186 203 209 233 270 320 448 460 503 511 588", "structure_Å": "Ir1 0.00 0.00 2.25; F2 0.01 -0.03 4.16; F3 1.99 0.00 2.30; F4 0.00 2.02 2.19; F5 -1.99 0.01 2.30; F6 0.00 -2.02 2.19; Ir(s) -1.43 0.00 0.06; Ir(s) 1.41 0.00 0.06; Ir(s) -0.01 2.42 0.05; Ir(s) 0.00 -2.40 0.04"}, "run_times": ["a search for a fragment's poses with the learned potential PET-MAD (102 atoms): 261 s on 16 vCPUs (AMD EPYC).", "relaxations with a learned potential, and not DFT (102 atoms): 14 s on one shared H100.", "rev-vdW-DF2 relaxation of a slab, 3 runs (96 to 102 atoms): 58 to 270 s each on 16 vCPUs (AMD EPYC).", "rev-vdW-DF2 single point on a slab, with a search for lower electronic states, 3 runs (96 to 102 atoms): 30 to 487 s each on 16 vCPUs (AMD EPYC).", "r²SCAN+rVV10 single point on a slab, with a search for lower electronic states, 2 runs (96 to 102 atoms): 206 to 223 s each on 16 vCPUs (AMD EPYC).", "optB88-vdW single point on a slab, with a search for lower electronic states, 2 runs (96 to 102 atoms): 52 to 92 s each on 16 vCPUs (AMD EPYC).", "RPBE single point on a slab, with a search for lower electronic states, 2 runs (96 to 102 atoms): 39 to 76 s each on 16 vCPUs (AMD EPYC).", "rev-vdW-DF2 force constants of an adsorbate by finite differences in the DFT code (102 atoms): 626 s on 16 vCPUs (AMD EPYC)."]}